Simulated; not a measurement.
{"formula": "RbAgPdF5", "space_group": "Imma", "property": "plasma frequency and Fermi velocity", "method": {"name": "r²SCAN", "program": "The DFT code and BoltzTraP2 26.3.1", "known_error": "In our tests on 28 metals, its plasma frequencies missed the measured ones by 13% in the median and were mostly too high, most of all in the magnets Fe and FeSn, at 1.7 and 2.6 times the measured."}, "notes": ["BoltzTraP2 interpolated the bands from 1024 irreducible k-points. The sums over the Fermi surface are at 300 K, without spin–orbit coupling. The plasma frequency is Drude's, unscreened. All electrons are taken to have one mean free path λ, which isn't calculated. Correlations that make electrons heavier are left out.", "These are the figures of the magnetic order that is given, and can change much with that order.", "The remaining notes are on the crystal's structure and ground state.", "Without a U, r²SCAN can turn an insulating oxide or halide with moments into a metal.", "r²SCAN can give a metal moments that are too large, or that the real one lacks, and can choose the wrong order."], "caution": "Some of these results are doubtful; see the notes after them.", "values": {"plasma_frequency_eV": 1.24, "rms_fermi_velocity_1e5_m_per_s": 2.09, "resistivity_times_mean_free_path_1e-16_ohm_m2": 80.1, "lowest_plasma_frequency_eV": 0.27, "highest_plasma_frequency_eV": 1.66, "resistivity_times_mean_free_path_along_best_axis_1e-16_ohm_m2": 50.6, "resistivity_times_mean_free_path_along_worst_axis_1e-16_ohm_m2": 656, "spin_polarisation_of_current_percent": -100}, "structure": {"cell": {"a": 6.377, "b": 7.743, "c": 11.015}, "sites": [["Rb", "4e", 0, 0.25, 0.5863], ["Ag", "4a", 0, 0, 0], ["Pd", "4c", 0.25, 0.25, 0.25], ["F", "4e", 0, 0.25, 0.9212], ["F", "16j", 0.2225, 0.0726, 0.3749]], "relaxed_in": "r²SCAN", "starting_structure": "a calculated one, made by putting other elements into a structure from the Materials Project or the Crystallography Open Database and relaxing it with the learned potential PET-OMat"}, "ground_state": {"method": "r²SCAN", "program": "dft", "energy_above_hull_meV_per_atom": 55, "magnetic_order": "ferromagnetic"}, "notes_on_the_results": {"notes": ["The plasma frequency is 1.66 eV along a, 1.33 along b and 0.27 along c, with a root mean square of 1.24.", "The resistivity times λ is 50.6 × 10⁻¹⁶ Ω m² along b, 61.8 along a and 656 along c, with a harmonic mean of 80.1.", "The mean plasma frequency is 0.03 eV for the majority spin and 1.24 eV for the minority spin, which add in squares. In these sums the two spins have 0.00 and 0.23 states per eV and atom. With one relaxation time, the current's spin polarisation is 100%, in favour of the minority spin.", "In this method it has few carriers, whose number rests on a slight overlap of the bands, so these figures are only rough."]}, "run_times": {"this_property": ["r²SCAN single point with band energies, 8 runs (16 atoms, 384 k-points, spin-polarised): from 33 s (bands at 144 k-points) to 3.7 min (bands at 320 k-points) on 16 vCPUs, summing to 12 min.", "BoltzTraP2, band interpolation and Boltzmann transport, 4 runs (16 atoms, 9 bands): from 3 s (54 irreducible k-points) to 7 s (1,024 irreducible k-points) on 4 vCPUs (Intel Xeon), summing to 17 s.", "Together these used 3.3 vCPU-hours."]}}